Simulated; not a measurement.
{"material": "amorphous SiO₂/largely crystalline HfO₂ with an oxide layer of 75% Sn and 25% Ge", "family": "dipole layers between amorphous silica and largely crystalline hafnia", "design": {"dopant": "Sn", "codopant": "Ge", "share": 25}, "added_cations_1e14_per_cm2": {"Ge": 1.81, "Sn": 5.44}, "method": "Learned potentials made this structure. NEP89 quenched the two films, and PET-MAD relaxed them, and then, with every mass set to 25 u, melted the middle of the stack at 5000 K, held it at 3200 K for 4.5 ps, cooled it to 1400 K in 9 ps and then to 100 K, and relaxed it. r²SCAN at 500 eV (PAW, Γ point, dipole correction) then relaxed it for up to 12 steps, towards 0.12 eV/Å. Atoms tagged 0 stayed where the potentials put them, and those tagged 2 moved as one body. The undoped stacks' and crystalline oxides' values were calculated beforehand in the DFT code, with the same PAW files. A threshold shift is the vacuum step of a blank, which is the same stack with a layer of HfO₂, less this stack's.", "check_against_measurements": "This method missed its check: for six elements, differences between mean shifts were 0.32 V off, where 0.25 was allowed and predicting no change gives 0.44. That supports a large change's direction, and not its size. The other quantities are unchecked. No measured shift was compared for Ge. No measured shift was compared for Sn.", "limits": "There is no silicon channel, gate metal or fixed charge, and the layer was put at the interface by hand. The potentials have no explicit long-range electrostatics. PET-MAD's energies favour large dipoles more than r²SCAN's do, so it probably exaggerates differences between layers. The slab's free faces can set its gap. The melt's height is fixed by an assumed volume for each oxide, which the added thickness mostly repeats.", "note": "This is one small glass. Its step scatters from glass to glass by 0.6 to 1.2 V, depending on the layer, so only the mean of many is a prediction. A state's shares are as the DFT code divides it among the atoms, and another division would give other shares.", "zero_of_the_shifts": "The blank only adds HfO₂ to HfO₂, which should shift nothing, yet its vacuum step lies 0.26 ± 0.05 V from that of the stack with no layer, for an unknown cause. So the zero of these shifts is unsure by about that much, and those from the blank were mostly more negative than the measured ones.", "threshold_shift_of_all_cells_V": {"mean": 0.03, "standard_error": 0.074, "cells": 123, "mean_from_the_stack_with_no_layer": 0.295}, "r2SCAN": {"vacuum_step_hafnia_less_silica_eV": -1.601, "slab_gap_eV": 1.676, "highest_filled_state_shares": {"O": 0.57, "Si": 0.02, "Hf": 0.01, "Sn": 0.39, "Ge": 0.0}, "lowest_empty_state_shares": {"O": 0.59, "Si": 0.02, "Hf": 0.05, "Sn": 0.3, "Ge": 0.04}, "threshold_shift_V": 0.575, "largest_force_left_eV_per_angstrom": 0.734, "dopants": {"Ge": {"effective_coordination_number": 4.07, "oxygen_bond_angstrom": 1.783, "share_of_its_oxygens_on_Si": 0.0, "share_of_its_oxygens_on_Hf": 0.5}, "Sn": {"effective_coordination_number": 4.87, "oxygen_bond_angstrom": 2.059, "share_of_its_oxygens_on_Si": 0.42, "share_of_its_oxygens_on_Hf": 0.5}}, "Si_O_Si_bridges": 42, "oxygens_on_one_Si": 12, "O_O_bonds": 1}, "structure_from_the_learned_potentials": {"cell_angstrom": [10.5, 10.5, 29.0], "elements": "O Si O Si O O O O O O Si O Si O O O O Si O Si O O O Si O O Si O O O O Si Si Si O O Si O Si O O O O O O O Si Si Si O Si O Si Si O Si O O O O Si O Si Si O O O O O O Si O O Hf O O O O O O O Hf O O Hf O O Hf Hf Hf Hf O O O O O Hf O O O O O Hf O Hf Hf Hf O Hf O Hf Hf O O O Hf O Hf Hf O O O O Hf O O O O O O Hf O O Hf O O Hf O O Hf Hf O O O Sn O O O O O Sn O O Ge O O Ge O O O Sn O Sn O O O Sn Sn", "tags": "100011000101101101011011100110011111000111001110001001111000010000000100112112122211122211122211212112212121122112112112212212222112221121122211111111111111111111111111", "positions_angstrom": [[1.37, 2.941, 10.346], [8.499, 0.38, 6.411], [6.005, 5.307, 8.004], [9.253, 5.872, 6.946], [7.872, 6.347, 10.512], [7.066, 3.879, 9.867], [2.183, 1.842, 8.192], [8.112, 10.235, 7.854], [0.698, 2.908, 6.272], [8.734, 0.432, 11.451], [9.8, 2.844, 7.119], [5.628, 8.66, 10.347], [0.973, 1.787, 9.279], [5.594, 0.103, 7.385], [3.222, 4.066, 12.033], [5.158, 1.732, 16.581], [1.512, 9.627, 7.861], [5.96, 10.001, 13.907], [10.091, 1.973, 8.455], [9.086, 7.205, 9.826], [4.436, 4.023, 9.806], [7.318, 10.379, 5.399], [6.631, 0.819, 9.894], [4.371, 4.867, 11.188], [6.242, 10.243, 12.336], [7.854, 5.862, 6.114], [1.434, 7.113, 6.097], [1.916, 9.345, 14.576], [2.906, 8.47, 9.804], [1.994, 0.681, 5.832], [9.397, 4.352, 7.485], [0.238, 7.65, 12.246], [9.9, 10.047, 10.752], [1.84, 3.198, 11.871], [10.386, 6.895, 10.838], [4.03, 8.594, 12.237], [5.011, 2.874, 6.196], [5.503, 6.865, 5.896], [4.252, 7.87, 5.904], [6.809, 8.683, 14.375], [1.58, 7.07, 12.891], [0.569, 0.435, 10.096], [9.069, 6.907, 8.21], [4.816, 9.271, 5.188], [6.276, 8.777, 9.043], [3.973, 6.388, 10.839], [7.349, 4.914, 11.108], [2.5, 8.381, 8.252], [2.096, 2.129, 6.588], [8.59, 2.023, 6.389], [4.162, 7.997, 10.733], [5.71, 4.23, 5.615], [5.738, 3.947, 8.88], [9.735, 4.193, 13.244], [9.395, 2.774, 14.004], [7.114, 0.803, 11.454], [0.678, 4.091, 12.564], [1.685, 7.072, 7.717], [0.053, 6.23, 5.978], [9.991, 10.393, 6.105], [1.025, 9.971, 6.331], [6.933, 2.169, 12.299], [6.66, 10.376, 8.567], [6.28, 5.552, 6.403], [3.852, 8.416, 7.371], [5.303, 1.534, 5.314], [3.381, 3.003, 6.162], [5.571, 2.79, 7.741], [1.128, 8.597, 5.502], [0.384, 9.36, 11.965], [5.718, 0.02, 5.762], [2.946, 6.941, 5.411], [9.688, 5.318, 14.382], [5.168, 3.913, 16.711], [6.378, 9.229, 21.992], [8.461, 4.427, 12.231], [1.281, 10.487, 20.08], [6.375, 3.983, 21.993], [9.35, 5.197, 18.001], [8.128, 3.656, 23.804], [8.127, 8.908, 23.805], [4.625, 5.097, 22.287], [0.617, 2.636, 19.778], [1.079, 5.266, 20.165], [9.805, 4.278, 19.669], [9.876, 9.231, 21.988], [1.134, 1.214, 23.752], [8.126, 10.346, 22.279], [2.865, 9.605, 19.134], [2.922, 5.821, 19.514], [6.41, 6.016, 19.289], [9.879, 1.256, 21.798], [4.628, 1.214, 23.751], [2.874, 3.984, 21.994], [3.31, 3.303, 16.021], [8.329, 9.611, 16.553], [4.628, 10.344, 22.28], [4.52, 10.113, 20.12], [1.124, 3.654, 23.812], [8.166, 2.104, 16.206], [8.233, 10.252, 20.2], [6.377, 6.507, 21.802], [2.876, 7.76, 23.383], [7.974, 5.071, 20.222], [2.876, 2.508, 23.379], [4.525, 7.588, 17.161], [9.877, 2.51, 23.38], [2.567, 3.917, 18.555], [7.362, 2.618, 14.188], [1.122, 8.908, 23.806], [1.126, 5.095, 22.286], [9.845, 0.965, 19.644], [4.207, 5.623, 17.616], [2.879, 1.261, 21.791], [5.249, 7.712, 19.276], [2.62, 2.183, 19.806], [4.622, 3.654, 23.807], [6.427, 9.423, 19.593], [3.406, 0.7, 16.161], [9.88, 3.98, 21.993], [8.119, 1.218, 23.749], [10.177, 0.708, 17.745], [1.133, 6.467, 23.755], [1.125, 10.347, 22.278], [3.468, 9.433, 17.136], [2.881, 6.51, 21.799], [2.875, 9.235, 21.997], [9.876, 6.506, 21.802], [8.128, 6.466, 23.757], [4.096, 7.203, 15.26], [6.458, 2.601, 19.898], [6.375, 1.257, 21.793], [4.628, 8.904, 23.805], [6.377, 7.758, 23.384], [6.107, 9.218, 17.429], [8.573, 2.571, 19.649], [9.877, 7.763, 23.381], [4.712, 5.267, 20.215], [2.81, 1.049, 18.172], [6.374, 2.509, 23.377], [8.128, 5.096, 22.284], [4.627, 6.464, 23.761], [7.806, 7.836, 19.022], [4.523, 2.568, 20.045], [10.134, 1.63, 16.036], [9.141, 8.848, 9.982], [6.804, 0.715, 14.668], [6.534, 0.911, 18.766], [1.972, 1.723, 12.567], [9.434, 7.718, 13.206], [1.1, 0.291, 13.563], [4.489, 10.172, 14.59], [5.875, 4.988, 11.855], [7.694, 7.994, 17.267], [0.376, 3.474, 16.509], [2.673, 7.637, 18.746], [2.023, 4.093, 16.869], [9.038, 7.342, 16.14], [1.539, 5.763, 16.557], [6.263, 3.965, 15.098], [6.881, 0.618, 16.799], [6.494, 6.648, 17.133], [8.782, 8.822, 14.672], [9.79, 0.111, 14.477], [1.556, 1.265, 15.363], [6.307, 3.99, 18.382], [3.091, 7.984, 13.826], [10.067, 5.557, 16.262]]}, "structure_after_r2SCAN": {"cell_angstrom": [10.5, 10.5, 29.0], "elements": "O Si O Si O O O O O O Si O Si O O O O Si O Si O O O Si O O Si O O O O Si Si Si O O Si O Si O O O O O O O Si Si Si O Si O Si Si O Si O O O O Si O Si Si O O O O O O Si O O Hf O O O O O O O Hf O O Hf O O Hf Hf Hf Hf O O O O O Hf O O O O O Hf O Hf Hf Hf O Hf O Hf Hf O O O Hf O Hf Hf O O O O Hf O O O O O O Hf O O Hf O O Hf O O Hf Hf O O O Sn O O O O O Sn O O Ge O O Ge O O O Sn O Sn O O O Sn Sn", "tags": "100011000101101101011011100110011111000111001110001001111000010000000100112112122211122211122211212112212121122112112112212212222112221121122211111111111111111111111111", "positions_angstrom": [[1.399, 2.875, 10.417], [8.499, 0.38, 6.411], [6.005, 5.307, 8.004], [9.253, 5.872, 6.946], [7.753, 6.375, 10.457], [7.056, 3.882, 9.859], [2.183, 1.842, 8.192], [8.112, 10.235, 7.854], [0.698, 2.908, 6.272], [8.643, 0.35, 11.373], [9.8, 2.844, 7.119], [5.602, 8.756, 10.258], [0.974, 1.779, 9.31], [5.594, 0.103, 7.385], [3.045, 4.494, 11.901], [4.565, 1.607, 16.331], [1.512, 9.627, 7.861], [5.763, 9.833, 13.72], [10.091, 1.973, 8.455], [9.026, 7.18, 9.823], [4.437, 3.933, 9.809], [7.318, 10.379, 5.399], [6.572, 0.852, 9.838], [4.335, 4.963, 11.067], [6.111, 10.24, 12.207], [7.854, 5.862, 6.114], [1.434, 7.113, 6.097], [1.83, 9.776, 14.377], [2.884, 8.543, 9.796], [1.994, 0.681, 5.832], [9.397, 4.352, 7.485], [0.1, 7.616, 12.226], [9.851, 9.982, 10.701], [1.918, 3.315, 11.917], [10.265, 6.773, 10.848], [4.109, 8.368, 12.19], [5.011, 2.874, 6.196], [5.503, 6.865, 5.896], [4.252, 7.87, 5.904], [6.656, 8.551, 14.148], [1.456, 7.154, 12.948], [0.515, 0.406, 10.058], [9.069, 6.907, 8.21], [4.816, 9.271, 5.188], [6.316, 8.77, 9.011], [4.118, 6.41, 10.389], [7.285, 4.945, 11.089], [2.5, 8.381, 8.252], [2.096, 2.129, 6.588], [8.59, 2.023, 6.389], [4.182, 7.999, 10.623], [5.71, 4.23, 5.615], [5.738, 3.947, 8.88], [9.606, 4.141, 13.236], [9.093, 2.803, 14.07], [7.058, 0.776, 11.394], [0.548, 3.946, 12.588], [1.685, 7.072, 7.717], [0.053, 6.23, 5.978], [9.991, 10.393, 6.105], [1.025, 9.971, 6.331], [6.879, 2.143, 12.228], [6.66, 10.376, 8.567], [6.28, 5.552, 6.403], [3.852, 8.416, 7.371], [5.303, 1.534, 5.314], [3.381, 3.003, 6.162], [5.571, 2.79, 7.741], [1.128, 8.597, 5.502], [0.286, 9.19, 11.786], [5.718, 0.02, 5.762], [2.946, 6.941, 5.411], [9.638, 5.3, 14.351], [4.643, 3.752, 16.447], [5.832, 9.017, 21.821], [8.398, 4.458, 12.181], [0.718, 10.255, 19.94], [5.829, 3.77, 21.822], [8.671, 5.064, 17.886], [7.582, 3.444, 23.633], [7.581, 8.696, 23.634], [4.079, 4.885, 22.116], [0.115, 2.44, 19.625], [0.554, 5.027, 19.971], [9.256, 4.059, 19.482], [9.33, 9.018, 21.818], [0.588, 1.002, 23.581], [7.58, 10.133, 22.108], [2.308, 9.418, 18.974], [2.393, 5.615, 19.281], [5.848, 5.831, 19.041], [9.333, 1.044, 21.626], [4.082, 1.002, 23.58], [2.328, 3.771, 21.823], [2.827, 3.613, 15.664], [7.759, 9.465, 16.501], [4.082, 10.132, 22.108], [3.973, 9.919, 19.963], [0.578, 3.442, 23.641], [7.714, 1.956, 16.156], [7.69, 10.075, 20.03], [5.831, 6.294, 21.631], [2.33, 7.548, 23.212], [7.379, 4.805, 20.058], [2.33, 2.295, 23.208], [4.04, 7.463, 16.98], [9.331, 2.298, 23.209], [2.2, 3.647, 18.345], [7.068, 2.534, 14.151], [0.576, 8.695, 23.635], [0.58, 4.883, 22.115], [9.326, 0.757, 19.479], [3.841, 5.518, 17.562], [2.333, 1.048, 21.62], [4.769, 7.542, 19.135], [2.132, 1.985, 19.602], [4.076, 3.442, 23.636], [5.876, 9.268, 19.391], [2.858, 0.386, 15.908], [9.334, 3.767, 21.822], [7.573, 1.005, 23.578], [9.718, 0.516, 17.618], [0.587, 6.255, 23.584], [0.579, 10.134, 22.107], [2.839, 9.18, 16.963], [2.335, 6.298, 21.628], [2.329, 9.023, 21.826], [9.33, 6.294, 21.631], [7.582, 6.254, 23.586], [3.612, 7.055, 15.135], [5.928, 2.49, 19.717], [5.829, 1.045, 21.622], [4.082, 8.692, 23.634], [5.831, 7.546, 23.213], [5.487, 9.137, 17.296], [8.065, 2.366, 19.466], [9.331, 7.55, 23.21], [4.172, 5.095, 20.057], [2.338, 0.818, 18.032], [5.828, 2.297, 23.206], [7.582, 4.884, 22.113], [4.081, 6.252, 23.59], [7.288, 7.666, 18.879], [4.011, 2.401, 19.992], [9.711, 1.479, 15.926], [9.072, 8.809, 9.895], [6.399, 0.636, 14.549], [5.984, 0.797, 18.597], [2.473, 2.079, 12.742], [9.29, 7.668, 13.181], [0.851, 0.784, 13.234], [4.305, 9.802, 14.457], [5.805, 5.036, 11.81], [7.254, 7.847, 17.128], [-0.152, 3.375, 16.562], [2.162, 7.465, 18.683], [1.533, 3.935, 16.717], [8.68, 7.261, 16.101], [1.04, 5.647, 16.869], [5.866, 3.849, 14.949], [6.324, 0.502, 16.635], [6.034, 6.562, 16.914], [8.572, 8.757, 14.622], [9.451, -0.003, 14.567], [1.198, 1.413, 15.466], [5.746, 3.784, 18.173], [2.912, 8.25, 13.756], [9.627, 5.46, 16.272]]}, "run_times": ["melt and quench of 2 cells with the learned potential PET-MAD, 64 runs (168 atoms): 3,478 to 8,667 s each on 4 vCPUs (AMD EPYC).", "r²SCAN relaxation, 128 runs (168 atoms): 98 to 833 s each on 16 vCPUs (AMD EPYC, Intel Xeon).", "HSE06 single point, 4 runs (168 atoms): 520 to 907 s each on 16 vCPUs (AMD EPYC, Intel Xeon)."]}